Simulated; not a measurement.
{"material": "amorphous Zn₀.₉Zr₀.₁O₁.₁ on 4H-SiC", "family": "amorphous insulators on GaN and silicon carbide", "design": {"channel": "4H-SiC", "host": "Zn", "guest": "Zr", "share": 0.1, "nitrogen": 0}, "what": "one cell of amorphous Zn₀.₉Zr₀.₁O₁.₁", "formula": "Zn58Zr6O70", "method": "Quenched from the melt with the learned potential PET-MAD, which also gave the vibrations, and relaxed with its cell in r²SCAN (our DFT code). The gap with vibrations is from one snapshot, so its difference from the gap at rest is noisy. A gap is at Γ. It passes over one filled level for every 20 anions, and up to as many empty ones that are spread over fewer than ten atoms. The optical permittivity is from r²SCAN in VASP.", "check_against_measurements": {"summary": "Barriers for holes were compared with 18 photoemission values from three groups, mostly of simple oxides on GaN. A change of insulator within one group's values was 0.63 eV off, against 1.03 eV for predicting no change, but among the metal oxides alone it was hardly better than predicting no change. Barriers for electrons failed the same check (1.6 eV off, no better than no change), and oxynitrides, the interface's own dipole and the other properties are unchecked.", "properties": {"barrier for holes": {"bar": "missed, with an error in a change of 0.63 eV, where 0.5 was allowed and predicting no change gives 1.03", "least_change_taken_as_resolved": "0.65 eV"}}, "failed": {"barrier for electrons": "an error in a change of 1.63 eV, against a bar of 0.50 and 1.60 for predicting no change"}}, "known_limit": "Against 12 measured cases on GaN and SiC, ten of this method's conduction edges were within about 0.8 eV, as often high as low. MgO's was about 3 eV too low, and that of an oxide of Al and Ti 1.5 eV too high. So a change in the barrier for electrons between insulators was no better than predicting none.", "caveats": ["By our own rule, a cell is partly crystallised if its cations' strongest Bragg peak is over half a perfect crystal's. Glassy ones have 0.15 to 0.4 of it, and some lie between.", "The hybrid's gaps of these glasses can miss those of real films by about 2 eV either way. Silica's is 9.9 eV against a measured 8.9 (Afanas'ev and Stesmans, 2000), and MgO's barriers on GaN are 2.3 eV for holes and 0.1 for electrons, against a measured 1.2 and 2.8 (Supardan and colleagues, 2019)."], "quench_ps": 15.3, "partly_crystallised": false, "density_g_cm3": 5.512, "optical_permittivity_zz": 4.18, "gap_ev": {"r2scan": 1.768, "hse06": 2.973, "dielectric_dependent_pbe0": 3.595, "dielectric_dependent_pbe0_with_vibrations": 3.387}, "cations": {"Zn": {"anions_around": 4.103, "median_bond_angstrom": 1.993}, "Zr": {"anions_around": 6.0, "median_bond_angstrom": 2.139}}, "largest_force_left_ev_angstrom": 0.04, "structure_from_learned_potential": {"lattice_angstrom": [[11.797, 0.0, 0.0], [0.0, 11.797, 0.0], [0.0, 0.0, 11.797]], "sites_fractional": [["Zn", 0.2627, 0.0403, 0.5444], ["O", 0.0919, 0.2468, 0.1184], ["Zr", 0.8643, 0.4065, 0.153], ["Zn", 0.1647, 0.886, 0.2572], ["Zn", 0.0501, 0.2768, 0.957], ["O", 0.6533, 0.9057, 0.5037], ["O", 0.5596, 0.2682, 0.3207], ["O", 0.5744, 0.9649, 0.7639], ["O", 0.1409, 0.986, 0.6528], ["O", 0.415, 0.0932, 0.5936], ["Zn", 0.2284, 0.6621, 0.1284], ["O", 0.3848, 0.5629, 0.5129], ["Zn", 0.6367, 0.121, 0.7747], ["Zn", 0.5631, 0.3495, 0.8775], ["Zn", 0.44, 0.7149, 0.5735], ["O", 0.7237, 0.1538, 0.417], ["Zn", 0.5986, 0.6194, 0.7662], ["Zn", 0.8598, 0.2324, 0.4592], ["Zn", 0.4083, 0.1038, 0.9384], ["O", 0.7793, 0.0937, 0.8632], ["Zn", 0.1791, 0.819, 0.6539], ["Zn", 0.0476, 0.4393, 0.3956], ["O", 0.3566, 0.8173, 0.6689], ["O", 0.3401, 0.9904, 0.1733], ["Zn", 0.3936, 0.3104, 0.3247], ["Zn", 0.7776, 0.1311, 0.024], ["O", 0.8052, 0.8372, 0.724], ["Zn", 0.3948, 0.4757, 0.7956], ["Zn", 0.0492, 0.768, 0.8533], ["O", 0.1962, 0.7155, 0.5265], ["Zn", 0.9118, 0.8318, 0.5876], ["O", 0.1965, 0.8356, 0.8325], ["O", 0.6338, 0.2036, 0.6317], ["O", 0.4519, 0.9509, 0.9819], ["O", 0.509, 0.1987, 0.8472], ["Zn", 0.8379, 0.6754, 0.7576], ["O", 0.824, 0.5653, 0.6319], ["Zn", 0.9864, 0.9929, 0.358], ["O", 0.8892, 0.0163, 0.09], ["O", 0.3142, 0.3395, 0.7274], ["O", 0.1464, 0.8133, 0.1114], ["Zn", 0.9933, 0.3624, 0.6249], ["O", 0.7724, 0.5275, 0.0715], ["O", 0.5053, 0.7236, 0.86], ["O", 0.5412, 0.4662, 0.7224], ["O", 0.2864, 0.1911, 0.2868], ["O", 0.6539, 0.0701, 0.1254], ["O", 0.3255, 0.2188, 0.028], ["Zn", 0.5041, 0.9825, 0.135], ["Zn", 0.9597, 0.1453, 0.1891], ["Zn", 0.1409, 0.2221, 0.3688], ["O", 0.8328, 0.7282, 0.4674], ["O", 0.4516, 0.4408, 0.9584], ["Zn", 0.0132, 0.5096, 0.9096], ["Zn", 0.3019, 0.5251, 0.3638], ["Zn", 0.4372, 0.4892, 0.1241], ["O", 0.7694, 0.4526, 0.2921], ["Zn", 0.0026, 0.5898, 0.6243], ["Zn", 0.892, 0.1744, 0.7814], ["Zn", 0.8319, 0.928, 0.863], ["O", 0.2363, 0.664, 0.2995], ["Zr", 0.5466, 0.1783, 0.4873], ["O", 0.9077, 0.3859, 0.4789], ["Zn", 0.1503, 0.4004, 0.179], ["O", 0.0043, 0.456, 0.2262], ["O", 0.173, 0.1805, 0.5252], ["O", 0.9201, 0.3855, 0.9805], ["Zn", 0.2955, 0.3752, 0.987], ["Zn", 0.4175, 0.9618, 0.7093], ["O", 0.2692, 0.4924, 0.1166], ["O", 0.0921, 0.0328, 0.2151], ["O", 0.3312, 0.719, 0.0107], ["Zn", 0.616, 0.421, 0.347], ["Zn", 0.7738, 0.0005, 0.4541], ["O", 0.1859, 0.0165, 0.9989], ["Zn", 0.8043, 0.6878, 0.9992], ["Zn", 0.6689, 0.7392, 0.4817], ["O", 0.9913, 0.5809, 0.454], ["O", 0.9262, 0.2123, 0.6288], ["O", 0.7193, 0.3375, 0.8243], ["O", 0.1991, 0.3905, 0.3458], ["O", 0.5044, 0.0534, 0.3771], ["O", 0.1488, 0.4068, 0.9234], ["Zn", 0.5516, 0.899, 0.3713], ["Zn", 0.5758, 0.8723, 0.9032], ["O", 0.1514, 0.4333, 0.5759], ["Zn", 0.5007, 0.646, 0.3075], ["O", 0.7298, 0.6096, 0.863], ["Zn", 0.0334, 0.0946, 0.5807], ["Zn", 0.6532, 0.8633, 0.6661], ["O", 0.0111, 0.4732, 0.7446], ["Zn", 0.0934, 0.6899, 0.3959], ["Zn", 0.2962, 0.7841, 0.4122], ["Zn", 0.49, 0.6827, 0.013], ["O", 0.9828, 0.1701, 0.3586], ["Zn", 0.7804, 0.4597, 0.9094], ["O", 0.046, 0.1603, 0.8428], ["O", 0.9492, 0.6589, 0.9142], ["Zn", 0.2922, 0.8798, 0.0308], ["Zn", 0.175, 0.4305, 0.7606], ["O", 0.3114, 0.0623, 0.8026], ["Zn", 0.8781, 0.779, 0.3185], ["Zn", 0.0351, 0.9322, 0.059], ["Zn", 0.242, 0.5753, 0.599], ["O", 0.7283, 0.8532, 0.9768], ["O", 0.458, 0.7665, 0.407], ["O", 0.4504, 0.47, 0.2927], ["Zr", 0.2254, 0.1252, 0.1293], ["Zn", 0.4971, 0.4546, 0.5582], ["Zr", 0.7496, 0.911, 0.1504], ["O", 0.2489, 0.9416, 0.4054], ["Zn", 0.2667, 0.3141, 0.5631], ["O", 0.5947, 0.8696, 0.2159], ["O", 0.657, 0.6184, 0.3696], ["O", 0.032, 0.829, 0.3415], ["O", 0.8242, 0.9447, 0.3033], ["O", 0.6607, 0.4303, 0.5142], ["Zn", 0.3528, 0.042, 0.3306], ["O", 0.8081, 0.7417, 0.171], ["O", 0.9268, 0.9815, 0.5194], ["O", 0.5426, 0.6197, 0.1476], ["Zn", 0.3881, 0.1961, 0.7277], ["O", 0.9942, 0.9239, 0.8895], ["O", 0.2768, 0.582, 0.7626], ["Zn", 0.3306, 0.7305, 0.8295], ["Zr", 0.1439, 0.0145, 0.8291], ["Zn", 0.6824, 0.3633, 0.6664], ["O", 0.4231, 0.31, 0.4973], ["O", 0.8151, 0.2374, 0.154], ["Zn", 0.7058, 0.6093, 0.2034], ["Zn", 0.6795, 0.1748, 0.253], ["O", 0.018, 0.7426, 0.6815], ["O", 0.5953, 0.708, 0.6266], ["Zr", 0.8087, 0.5395, 0.4679]]}, "structure_after_r2scan": {"lattice_angstrom": [[11.859, -0.267, -0.059], [-0.267, 11.766, -0.236], [-0.059, -0.236, 11.799]], "sites_fractional": [["Zn", 0.2641, 0.0366, 0.5454], ["O", 0.0932, 0.2423, 0.1171], ["Zr", 0.8621, 0.4092, 0.155], ["Zn", 0.1611, 0.8828, 0.2573], ["Zn", 0.0448, 0.276, 0.9591], ["O", 0.6592, 0.8964, 0.4999], ["O", 0.5645, 0.2698, 0.3225], ["O", 0.5796, 0.9701, 0.762], ["O", 0.1422, 0.9824, 0.6528], ["O", 0.4165, 0.0949, 0.5962], ["Zn", 0.2268, 0.6619, 0.127], ["O", 0.3837, 0.5609, 0.5095], ["Zn", 0.6414, 0.1322, 0.776], ["Zn", 0.5587, 0.3573, 0.8752], ["Zn", 0.4401, 0.7166, 0.5739], ["O", 0.7227, 0.1493, 0.4173], ["Zn", 0.5994, 0.6269, 0.7679], ["Zn", 0.8628, 0.2261, 0.4612], ["Zn", 0.4108, 0.1077, 0.9435], ["O", 0.7835, 0.098, 0.8629], ["Zn", 0.1814, 0.8161, 0.656], ["Zn", 0.0422, 0.4368, 0.3923], ["O", 0.3591, 0.8191, 0.6701], ["O", 0.3417, 0.9953, 0.1702], ["Zn", 0.4012, 0.3077, 0.3244], ["Zn", 0.7796, 0.1317, 0.0247], ["O", 0.8057, 0.8386, 0.7212], ["Zn", 0.395, 0.4819, 0.7949], ["Zn", 0.0489, 0.7665, 0.8555], ["O", 0.198, 0.7115, 0.527], ["Zn", 0.913, 0.8312, 0.587], ["O", 0.1968, 0.8349, 0.8321], ["O", 0.6377, 0.2088, 0.6318], ["O", 0.4515, 0.9546, 0.9787], ["O", 0.5111, 0.2, 0.8502], ["Zn", 0.8346, 0.6792, 0.7581], ["O", 0.8233, 0.5621, 0.6357], ["Zn", 0.9878, 0.9914, 0.3555], ["O", 0.8882, 0.0195, 0.0912], ["O", 0.314, 0.3364, 0.735], ["O", 0.1433, 0.8105, 0.1088], ["Zn", 0.0002, 0.3594, 0.6225], ["O", 0.7652, 0.5218, 0.0758], ["O", 0.5039, 0.7268, 0.8607], ["O", 0.5396, 0.4709, 0.7215], ["O", 0.2875, 0.1889, 0.2927], ["O", 0.6556, 0.0704, 0.1254], ["O", 0.3273, 0.2227, 0.0336], ["Zn", 0.5034, 0.9818, 0.1348], ["Zn", 0.9618, 0.1469, 0.1912], ["Zn", 0.1442, 0.2233, 0.3742], ["O", 0.8321, 0.718, 0.4622], ["O", 0.4462, 0.4438, 0.9548], ["Zn", 0.0125, 0.5067, 0.9095], ["Zn", 0.2981, 0.5223, 0.3593], ["Zn", 0.4308, 0.4879, 0.1204], ["O", 0.7776, 0.4482, 0.3], ["Zn", 0.9992, 0.5901, 0.6313], ["Zn", 0.8985, 0.1696, 0.778], ["Zn", 0.8336, 0.931, 0.8646], ["O", 0.2327, 0.6599, 0.2987], ["Zr", 0.5487, 0.1829, 0.4888], ["O", 0.9085, 0.3827, 0.4831], ["Zn", 0.1475, 0.4002, 0.178], ["O", 0.0059, 0.4616, 0.2247], ["O", 0.177, 0.1736, 0.5254], ["O", 0.9189, 0.3849, 0.9821], ["Zn", 0.2902, 0.3718, 0.9813], ["Zn", 0.4215, 0.9674, 0.7112], ["O", 0.2649, 0.493, 0.1137], ["O", 0.0929, 0.029, 0.2149], ["O", 0.3281, 0.7213, 0.0103], ["Zn", 0.6166, 0.4284, 0.344], ["Zn", 0.776, 0.9997, 0.4525], ["O", 0.1883, 0.0155, 0.9995], ["Zn", 0.809, 0.6897, 0.001], ["Zn", 0.6693, 0.7295, 0.4798], ["O", 0.9946, 0.5776, 0.4616], ["O", 0.9326, 0.2072, 0.628], ["O", 0.7122, 0.3442, 0.8235], ["O", 0.1895, 0.3886, 0.3442], ["O", 0.504, 0.0507, 0.3818], ["O", 0.146, 0.4047, 0.9196], ["Zn", 0.5529, 0.8986, 0.3717], ["Zn", 0.5756, 0.881, 0.9003], ["O", 0.1579, 0.4225, 0.5802], ["Zn", 0.4937, 0.6441, 0.3061], ["O", 0.7297, 0.6141, 0.8666], ["Zn", 0.0389, 0.0907, 0.5827], ["Zn", 0.6553, 0.8672, 0.6637], ["O", 0.0142, 0.4753, 0.7435], ["Zn", 0.09, 0.6906, 0.3976], ["Zn", 0.2966, 0.7818, 0.4123], ["Zn", 0.4847, 0.6885, 0.0131], ["O", 0.9848, 0.1685, 0.3594], ["Zn", 0.7784, 0.4643, 0.9138], ["O", 0.0493, 0.1554, 0.8433], ["O", 0.9509, 0.6555, 0.9177], ["Zn", 0.2888, 0.8804, 0.0302], ["Zn", 0.1759, 0.4309, 0.7602], ["O", 0.3125, 0.0627, 0.8058], ["Zn", 0.8732, 0.7767, 0.3149], ["Zn", 0.0348, 0.933, 0.0611], ["Zn", 0.2407, 0.5721, 0.5944], ["O", 0.7261, 0.8601, 0.9746], ["O", 0.4567, 0.7656, 0.408], ["O", 0.4441, 0.4657, 0.2867], ["Zr", 0.2269, 0.1273, 0.1317], ["Zn", 0.4977, 0.4608, 0.5565], ["Zr", 0.7463, 0.915, 0.1478], ["O", 0.2503, 0.9366, 0.4027], ["Zn", 0.2739, 0.31, 0.5686], ["O", 0.5921, 0.8718, 0.2138], ["O", 0.6485, 0.6105, 0.3582], ["O", 0.0292, 0.8241, 0.3411], ["O", 0.8269, 0.9407, 0.3017], ["O", 0.6586, 0.4341, 0.5137], ["Zn", 0.3533, 0.0416, 0.3304], ["O", 0.8022, 0.7446, 0.1634], ["O", 0.9278, 0.9778, 0.5173], ["O", 0.5338, 0.6237, 0.1448], ["Zn", 0.3886, 0.197, 0.7327], ["O", 0.9943, 0.9211, 0.8933], ["O", 0.279, 0.5827, 0.7587], ["Zn", 0.3312, 0.7349, 0.8286], ["Zr", 0.1453, 0.0132, 0.8296], ["Zn", 0.6826, 0.3758, 0.6669], ["O", 0.425, 0.3092, 0.4975], ["O", 0.8181, 0.2387, 0.1571], ["Zn", 0.6948, 0.6145, 0.1951], ["Zn", 0.6828, 0.1782, 0.2554], ["O", 0.0151, 0.7466, 0.6819], ["O", 0.5951, 0.7068, 0.625], ["Zr", 0.8128, 0.5334, 0.4684]]}, "run_times": ["r²SCAN and HSE06 on the channel's crystal in our DFT code (8 atoms): 8 s on 16 vCPUs (Intel Xeon).", "melt, quench and vibrations of the glass with PET-MAD, 6 runs (134 atoms): 2,871 to 3,085 s each on 4 vCPUs (AMD EPYC).", "r²SCAN relaxation of the glass in our DFT code, 6 runs (134 atoms): 192 to 820 s each on 16 vCPUs (AMD EPYC, Intel Xeon).", "levels of the glass in our DFT code, once with HSE06 and twice with dielectric-dependent PBE0, 6 runs (134 atoms): 472 to 1,155 s each on 16 vCPUs (AMD EPYC, Intel Xeon).", "melt and quench of the insulator on the channel with PET-MAD, 10 runs (306 atoms): 1,119 to 6,105 s each on 16 vCPUs (AMD EPYC, Intel Xeon).", "r²SCAN relaxation of the stack in our DFT code, 10 runs (402 atoms): 207 to 806 s each on 16 vCPUs (AMD EPYC, Intel Xeon)."]}